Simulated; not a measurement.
{"formula": "Au(SeO3)Cl", "space_group": "P-1", "property": "point defect", "of": {"defect": "interstitial H"}, "method": {"name": "HSE06 supercell at one k-point, with the atoms held where r²SCAN+rVV10 left them after a search in PBEsol, and corrected for its size", "program": "VASP 6.6.1, with our DFT code for the band gap and the permittivities, and pydefect 0.10.1 for the correction"}, "notes": ["Charges from +1 to −1 were calculated, in a supercell of 72 atoms whose images lie 10.8 Å apart. There, at one mean-value k-point, away from Γ, VASP relaxed 13 defect structures with PBEsol, and then, with r²SCAN+rVV10, the best at each charge that the defect held. A relaxation stops, often at its first step in the second functional, once it is predicted to gain under 4 meV more in the first or 8 meV in the second, and that gain is counted. One that runs out of steps may have up to 50 meV left. The size correction (after Kumagai and Oba) uses a static permittivity of 4.0 to 8.3 by axis.", "VASP then ran HSE06 on three of the defect's structures and on the perfect cell, with the atoms held. Those are the states that were stable in r²SCAN or might become so, and the hybrid hasn't tested any other charge. The valence-band top is the perfect cell's highest level, moved by r²SCAN's step from its k-point to the true top, and the gap of 2.8 eV is HSE06's by our DFT code. These values leave out spin–orbit coupling, which hardly changes the ground state's gap.", "Only its likeliest places were calculated, so a lower one may have been missed. Only the nearest neighbours are listed, so longer bonds may be left out.", "The remaining notes are on the crystal's structure and ground state.", "In our tests on compounds of Rh, Ir, Pd, Pt or Au with oxygen or a halogen, the gap in r²SCAN+rVV10 was typically 30 to 50% narrower than HSE06's, which may itself be too wide."], "caution": "Some of these results are doubtful; see the notes after them.", "structure": {"cell": {"a": 4.171, "b": 9.725, "c": 10.543, "alpha": 80.25, "beta": 87.65, "gamma": 86.92}, "sites": [["Au", "1a", 0, 0, 0], ["Au", "1b", 0, 0, 0.5], ["Au", "2i", 0.003, 0.5801, 0.1864], ["Se", "2i", 0.2212, 0.7134, 0.8982], ["Se", "2i", 0.3072, 0.1337, 0.7263], ["Cl", "2i", 0.2719, 0.1992, 0.432], ["Cl", "2i", 0.357, 0.497, 0.654], ["O", "2i", 0.0288, 0.7628, 0.2457], ["O", "2i", 0.0864, 0.0043, 0.6831], ["O", "2i", 0.0695, 0.3982, 0.1261], ["O", "2i", 0.0886, 0.1706, 0.0699], ["O", "2i", 0.3447, 0.6468, 0.0502], ["O", "2i", 0.3766, 0.0459, 0.8788]], "relaxed_in": "r²SCAN+rVV10", "starting_structure": "a measured one from the Crystallography Open Database"}, "values": {"host_band_gap_eV": 2.75, "stable_charges": [1, 0], "transition_levels": [{"charges": "+1/0", "above_valence_band_eV": 1.89, "below_conduction_band_eV": 0.86}]}, "ground_state": {"method": "r²SCAN+rVV10", "program": "our DFT code", "energy_above_hull_meV_per_atom": 0, "magnetic_order": "none"}, "notes_on_the_results": {"notes": ["As the Fermi level rises through the gap, the defect's charge goes from +1 to 0. (+1/0) lies 1.89 eV above the valence-band top and 0.86 eV below the conduction-band bottom. No negative state was found to be stable in the gap.", "Counting from the valence-band top, the study from r²SCAN+rVV10's energies, in the same gap, has (+1/0) at 1.90 eV.", "At a charge of +1, it has 1 O at 1.07 Å. At a charge of 0, with one unpaired electron and 56% of the atoms' spin on one Au, it has 1 O at 1.05 Å.", "In r²SCAN+rVV10 the lowest state at a charge of −1 came from the proton's own structure, and lies 1.11 eV below the best from the other starting structures. From +1 to that state the H stays bonded to O, and the highest filled orbital then has its largest share, 25%, on one Au.", "HSE06 often makes so wide a gap too narrow, by a few tenths of an eV or, in the widest, by over 2 eV, so levels may lie further from one edge or both than is given, and one just inside the true gap may be missed."], "on_the_method": {"known_error": "This sort of defect wasn't checked systematically, but donors' levels deeper than 0.1 eV were 0.3 eV from measured ones on average, and anion vacancies' 0.5 eV."}}, "run_times": {"this_property": ["Our DFT code, r²SCAN single point (24 atoms, 24 k-points): 25 s on 4 vCPUs (AMD EPYC).", "Our DFT code, r²SCAN single point (24 atoms, 96 k-points): 20 s on 16 vCPUs (AMD EPYC).", "Our DFT code, r²SCAN single point with band energies, 3 runs (24 atoms, 24 k-points): from 13 s (bands at 30 k-points) to 21 s (bands at 109 k-points) on 16 vCPUs (AMD EPYC), summing to 54 s.", "Our DFT code, HSE06 single point with band energies (24 atoms, 24 k-points, bands at 1 k-point): 4.6 min on 16 vCPUs (Intel Xeon).", "Our DFT code, r²SCAN single point with band energies (24 atoms, 56 k-points, bands at 4 k-points): 14 s on 16 vCPUs (Intel Xeon).", "Our DFT code, r²SCAN DFPT Γ-point phonons, permittivity and Born charges with their ground state (24 atoms, 40 k-points, further k-points of its own for the field's response): 4.0 min on 16 vCPUs (Intel Xeon).", "pydefect, finite-size charge corrections, 16 runs: 2 to 3 s each on 4 vCPUs, summing to 37 s.", "Its runs, timed or not, include those on the perfect crystal, and the semilocal search for the defect's structures."]}}